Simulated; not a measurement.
{"formula": "GaAlAs2", "space_group": "P-4m2", "property": "a dopant's or impurity's charge states, levels and formation energy", "of": {"defect": "interstitial Cl"}, "series": ["Guests between the atoms in GaAlAs2 (P-4m2)", "Cl between the atoms in different crystals"], "results": {"r²SCAN": {"method": {"name": "r²SCAN supercell at one k-point, searched from several starting structures in PBEsol, corrected for its size, and set against HSE06's band edges, with the energies of the states that are stable or nearly so from a larger supercell of 96 atoms at four k-points", "program": "VASP 6.6.1 for the supercells and the alignment of the band edges, and our DFT code for the host's permittivities, gap in HSE06 and competing phases, with our own scripts for the search, the relaxations and the size correction", "known_error": "As it's run here, against 10 measured levels of interstitials (all in Si or Ge), this method was 0.08 eV off on average, or 7% of the gap (18% at worst), where guessing mid-gap is 27% off. Any that it didn't find in the gap (2) count as at its edge. That passed our mark. The tests of the method as it's run here weren't blind: the calculation, and our rules for which values count, were refined after results on those cases had been seen, though nothing was fitted to them. Formation energies were checked only for 8 interstitial 3d metals in Si, and were 0.43 eV (16%) from measured ones on average, and mostly too low.", "formation_energies": "They are VASP's, all lowered by 0.02 eV, which is our DFT code's difference from it on single points at a charge of +1, each with its own elements. That is because VASP's PAW files here are lighter."}, "values": {"host_band_gap_in_HSE06_eV": 1.85, "stable_charges": [1, -1], "transition_levels": [{"charges": "+1/-1", "above_valence_band_eV": 0.95, "below_conduction_band_eV": 0.9}], "formation_energy_with_fermi_level_at_valence_band_top_eV": {"+1": 2.75, "0": 3.96, "-1": 4.64}, "formation_energy_with_fermi_level_in_mid_gap_eV": 3.67, "growth_for_these_energies": {"favours_the_defect": "most", "chemical_potentials_from_elements_at_0_K_eV": {"Cl": -1.96}, "in_equilibrium_with": ["elemental As", "solid AlAs from the Materials Project", "solid AlCl₃ from the Materials Project"]}, "capture_of_a_carrier": {"check_of_the_relaxation_energy": {"method": "r²SCAN in VASP, on its own structures, corrected for each cell's size", "in_the_first_supercell_at_one_k_point_eV": 1.19, "in_96_atoms_with_four_k_points_eV": 1.16}, "charge_before": 0, "captures": "electron", "zero_phonon_line_eV": 1.16, "relaxation_energy_eV": 1.19, "mean_phonon_energy_meV": null, "huang_rhys_factor": null, "classical_barrier_to_nonradiative_capture_eV": null, "emission_peak_if_radiative_eV": null, "emission_width_at_300_K_eV": null}}, "bader_charges": {"method": "Bader's partition of r²SCAN's density in our DFT code, on VASP's structures and spins, in units of e. They are usually much smaller than formal charges.", "by_the_cell's_charge": {"+1": {"guest": -0.72, "nearest_neighbours": [{"element": "Al", "count": 1, "mean_charge": 2.15, "in_the_perfect_crystal": 2.11}, {"element": "As", "count": 1, "mean_charge": -0.55, "in_the_perfect_crystal": -1.45}]}, "−1": {"guest": -0.96, "nearest_neighbours": [{"element": "Ga", "count": 2, "mean_charge": 0.82, "in_the_perfect_crystal": 0.79}, {"element": "Al", "count": 2, "mean_charge": 2.14, "in_the_perfect_crystal": 2.11}]}}}, "second_code": {"method": "Our DFT code repeated the stable states in r²SCAN as single points on VASP's structures and spins, with its own PAW files and its own energies of the elements. It then searched each for a lower electronic state, with the spin free and the atoms held. The structures, the band edges, any change in a larger supercell and any hydrogen-like estimate are taken from the first calculation, so those aren't checked.", "levels_above_valence_band": {"(+1/−1)": {"VASP_eV": 0.95, "dft_eV": 0.96, "difference_as_percent_of_the_gap": 0.4}}, "formation_energy_from_the_elements_in_mid_gap": {"VASP_eV": 1.73, "dft_eV": 1.71, "difference_as_percent": -1.2}, "search_by_charge": {"+1": "It found no state more than 0.05 eV lower.", "−1": "It found no state more than 0.05 eV lower."}}}, "HSE06": {"method": {"name": "HSE06 supercell at one k-point, with the atoms relaxed from where r²SCAN left them after a search in PBEsol, and corrected for its size, with r²SCAN's changes of energy in a larger supercell of 96 atoms at four k-points", "program": "Our DFT code, after the semilocal runs in VASP 6.6.1, with our own scripts for the search, the relaxations and the size correction", "known_error": "As it's run here, against 9 measured levels of interstitials (all in Si or Ge), this method was 0.13 eV off on average, or 12% of the gap (28% at worst), where guessing mid-gap is 26% off. Any that it didn't find in the gap (2) count as at its edge. That missed our pass mark, since it lacked over a fifth of the levels. It gave no value for 1 more. The tests of the method as it's run here weren't blind: the calculation, and our rules for which values count, were refined after results on those cases had been seen, though nothing was fitted to them."}, "values": {"host_band_gap_eV": 1.85, "stable_charges": [1, -1], "transition_levels": [{"charges": "+1/-1", "above_valence_band_eV": 0.96, "below_conduction_band_eV": 0.88}]}}, "DD-RSH-CAM": {"method": {"name": "DD-RSH-CAM supercell at one k-point, with the atoms relaxed from where r²SCAN left them after a search in PBEsol, and corrected for its size, with r²SCAN's changes of energy in a larger supercell of 96 atoms at four k-points", "program": "Our DFT code, after the semilocal runs in VASP 6.6.1, with our own scripts for the search, the relaxations and the size correction", "known_error": "As it's run here, against 9 measured levels of interstitials (all in Si or Ge), this method was 0.23 eV off on average, or 20% of the gap (54% at worst), and mostly too high, where guessing mid-gap is 26% off. Any that it didn't find in the gap (2) count as at its edge. That missed our pass mark, since it lacked over a fifth of the levels. It gave no value for 1 more. The tests of the method as it's run here weren't blind: the calculation, and our rules for which values count, were refined after results on those cases had been seen, though nothing was fitted to them."}, "values": {"host_band_gap_eV": 2.01, "stable_charges": [1, -1], "transition_levels": [{"charges": "+1/-1", "above_valence_band_eV": 1.0, "below_conduction_band_eV": 1.01}]}}}, "agreement": "The functionals r²SCAN, HSE06 and DD-RSH-CAM agree that this defect can turn positive (a donor level) or negative (an acceptor level), and that it is stable at a charge of +1 and −1. A level counts here however deep it is, and needn't dope the crystal. The one level that can be compared is (+1/−1): r²SCAN, HSE06 and DD-RSH-CAM put it 51%, 52% and 50% of the way up their gaps, and differ by 2% of the gap. These results aren't independent: the hybrids start from r²SCAN's structures and spins, or from each other's, and try no other charge, and r²SCAN takes HSE06's band edges.", "formation_energy_from_the_elements_in_mid_gap": {"about": "The guest comes from its element at 0 K, and any atom that it replaces returns to its own, so no compound limits their chemical potentials. The Fermi level is in the middle of HSE06's gap, and each method has its own lowest charge there. The elements have r²SCAN's structures and magnetic orders in each method, but for weak moments and moves worth under 0.05 eV, and any change that r²SCAN found in a larger supercell is added in each. Unless it's noted otherwise, the r²SCAN and rev-vdW-DF2 values are VASP's, shifted by our DFT code's difference from it on single points in r²SCAN. The HSE06 value comes from the same code and supercells as its levels, with no dispersion forces. The rev-vdW-DF2 value comes from single points in VASP on r²SCAN's structures and spins, at each charge within 0.5 eV of the lowest in r²SCAN. HSE06's and rev-vdW-DF2's formation energies haven't been checked against measurements.", "r²SCAN": {"program": "VASP, shifted towards our DFT code", "charge": 1, "energy_eV": 1.71}, "HSE06": {"program": "our DFT code", "charge": 1, "energy_eV": 1.83, "by_charge_with_fermi_level_at_valence_band_top_eV": {"+1": 0.91, "−1": 2.83}}, "rev-vdW-DF2": {"program": "VASP, shifted towards our DFT code", "charge": 1, "energy_eV": 1.44}, "agreement": {"on_the_sign": "they agree", "spread_eV": 0.39, "spread_as_percent_of_the_mean_size": 23}}, "explaining_quantities": {"about": "These are for the first supercell, and the charges that came out stable, except those whose energy is only an estimate. Each functional relaxes from the last one's structure, and stops once it's predicted to gain under 8 meV more (16 in r²SCAN, after its first step), so distances may be a few hundredths of an Å off its own minimum, or still the last one's. One k-point can split bonds that should be equal, by as much as 6% for a soft centre in a narrow gap, and so a splitting of that size doesn't show a real distortion. A guest's move off its site may be false too. Orbitals are Kohn–Sham ones at the supercell's one k-point, which misses the band edges, and count from that functional's own valence-band top with no correction for the cell's charge, so they aren't transition levels. The nearest atoms needn't all be bonded.", "host_band_edges_on_r²SCAN's_structure_with_the_mean_potentials_aligned": {"r²SCAN": {"valence_band_top_eV": 0.0, "conduction_band_bottom_eV": 1.45}, "HSE06": {"valence_band_top_eV": -0.2, "conduction_band_bottom_eV": 1.65}}, "host_static_permittivity_in_r²SCAN_principal_values": [11.8, 11.8, 11.8], "r²SCAN": {"moments_and_shares": "within VASP's atomic spheres", "by_charge": {"+1": {"nearest_atoms_Å": {"Al": [2.2], "As": [2.29, 2.84], "Ga": [3.09]}, "largest_move_of_a_host_atom_Å": 0.88, "the_cell's_moment_μB": 0, "highest_filled_orbital": {"eV": -0.26, "percent_on_the_guest": 1}, "lowest_empty_orbital": {"eV": 1.79, "percent_on_the_guest": 15}}, "-1": {"nearest_atoms_Å": {"Al": [2.3, 2.3], "Ga": [2.6, 2.62]}, "largest_move_of_a_host_atom_Å": 0.24, "the_cell's_moment_μB": 0, "highest_filled_orbital": {"eV": -0.06, "percent_on_the_guest": 1}, "lowest_empty_orbital": {"eV": 2.11, "percent_on_the_guest": 1}}}}, "HSE06": {"moments_and_shares": "Hirshfeld's and Voronoi's, in our DFT code", "by_charge": {"+1": {"nearest_atoms_Å": {"Al": [2.2], "As": [2.27, 2.85], "Ga": [3.09]}, "largest_move_of_a_host_atom_Å": 0.88, "the_cell's_moment_μB": 0, "highest_filled_orbital": {"eV": -0.29, "percent_on_the_guest": 1}, "lowest_empty_orbital": {"eV": 2.22, "percent_on_the_guest": 7}}, "-1": {"nearest_atoms_Å": {"Al": [2.3, 2.31], "Ga": [2.61, 2.62]}, "largest_move_of_a_host_atom_Å": 0.24, "the_cell's_moment_μB": 0, "highest_filled_orbital": {"eV": -0.1, "percent_on_the_guest": 1}, "lowest_empty_orbital": {"eV": 2.48, "percent_on_the_guest": 1}}}}, "DD-RSH-CAM": {"moments_and_shares": "Hirshfeld's and Voronoi's, in our DFT code", "by_charge": {"+1": {"nearest_atoms_Å": {"Al": [2.2], "As": [2.27, 2.85], "Ga": [3.09]}, "largest_move_of_a_host_atom_Å": 0.88, "the_cell's_moment_μB": 0, "highest_filled_orbital": {"eV": -0.29, "percent_on_the_guest": 1}, "lowest_empty_orbital": {"eV": 2.31, "percent_on_the_guest": 6}}, "-1": {"nearest_atoms_Å": {"Al": [2.3, 2.3], "Ga": [2.6, 2.61]}, "largest_move_of_a_host_atom_Å": 0.24, "the_cell's_moment_μB": 0, "highest_filled_orbital": {"eV": -0.09, "percent_on_the_guest": 1}, "lowest_empty_orbital": {"eV": 2.56, "percent_on_the_guest": 1}}}}}, "structure": {"host": {"relaxed_in": "r²SCAN", "relaxed_by": "our DFT code", "cell": {"a": 4.014, "c": 5.669}, "sites": [["Ga", "1a", 0, 0, 0], ["Al", "1c", 0.5, 0.5, 0.5], ["As", "2g", 0, 0.5, 0.2507]], "starting_structure": "an ordered model of a disordered alloy, made by putting other elements into a structure from the Materials Project or the Crystallography Open Database and relaxing it with the learned potential PET-OMat"}, "defect_in_r²SCAN": {"supercell_vectors_Å": [[-4.014, -8.028, -5.669], [4.014, -8.028, 5.669], [-8.028, 4.014, 5.669]], "the_16_nearest_atoms_from_the_guest_by_charge_Å": {"+1": [["Al", -0.01, -1.14, -1.89], ["As", -0.01, 2.27, 0.31], ["As", 0.0, -2.84, -0.08], ["Ga", 2.1, 1.69, 1.52], ["Ga", -2.14, 1.7, 1.51], ["As", -1.99, -0.46, 2.73], ["As", 1.99, -0.49, 2.72], ["Ga", 2.0, -2.52, 1.31], ["Ga", -2.01, -2.52, 1.33], ["As", -2.05, -0.55, -2.99], ["As", 2.04, -0.58, -3.01], ["Al", -0.01, 3.59, -1.7], ["Al", 3.91, -0.49, -1.41], ["Al", 0.01, -0.5, 4.16], ["As", 3.95, 1.53, -0.05], ["As", -3.97, 1.49, -0.12]], "-1": [["Al", 0.01, -1.93, 1.25], ["Al", 0.0, 1.94, 1.25], ["Ga", 2.06, -0.01, -1.58], ["Ga", -2.07, -0.01, -1.6], ["As", 0.02, 0.01, 2.91], ["As", -2.09, 2.11, -0.19], ["As", -2.09, -2.11, -0.18], ["As", 2.11, 2.1, -0.16], ["As", 2.12, -2.1, -0.16], ["As", -0.01, -0.02, -3.08], ["Ga", -2.01, 0.02, 4.19], ["Ga", 2.04, 0.02, 4.21], ["Al", -4.03, 2.02, 1.25], ["Al", -4.02, -2.04, 1.26], ["Al", 4.05, -2.02, 1.3], ["Al", 4.05, 2.04, 1.27]]}}}, "notes": {"on all the methods": ["Charges from +1 to −1 were calculated, in a supercell of 48 atoms whose images lie 10.6 Å apart. There, at one mean-value k-point, away from Γ, VASP relaxed 57 defect structures with PBEsol, and then, with r²SCAN, the best at each charge that the defect held. A relaxation stops, often at its first step in the second functional, once it is predicted to gain under 4 meV more in the first or 8 meV in the second (16 after its first step), and that gain is counted. One that runs out of steps may have up to 50 meV left. The size correction (after Kumagai and Oba) uses a static permittivity of 11.8. Of the structures in PBEsol, 36 began from random places, at charges of +1, 0 and −1, and one of these came to no usable end. Where PBEsol left other forms near the best there, the lowest few were relaxed in r²SCAN too. Last, one in PBEsol began from the best structure of a nearby charge. That stage, with its finds carried to nearby charges, lowered the first supercell's own state by 0.07 eV at +1 and 0.18 eV at 0. Since the first supercell's size can decide between close structures, three more of them, at a charge of +1, were relaxed in r²SCAN in a larger one too. No clearly lower state came of that.", "Only its likeliest places and some random ones were calculated, so a lower one may have been missed.", "A guest that takes a host atom's site, and leaves that atom between the others, can count as this defect too, but the search often misses such forms. The values aren't compared with those of the two as separate defects, which may cost less.", "Only the nearest neighbours are listed, so longer bonds may be left out.", "Every value leaves out spin–orbit coupling, which in r²SCAN narrows the host's gap by 0.10 eV (7%).", "The host was relaxed with its symmetry kept. On a coarser k-mesh that both codes took, VASP's gap with the supercell's PAW files differs from our DFT code's in HSE06 by −0.003 eV (−0.2%), and in DD-RSH-CAM by −0.003 eV (−0.2%).", "DD-RSH-CAM's share of exact exchange comes from the electronic permittivity in r²SCAN, and wasn't made self-consistent. Fitted to the screening in the random-phase approximation on r²SCAN's bands, its inverse range is 1.20 Å⁻¹.", "The search can still miss a lower structure. In 91 settled defects of a random sample, twelve further random starting structures at each charge that they held lowered the least energy at some Fermi level by over 0.1 eV in 11, in r²SCAN's first supercell. The median of those falls was 0.4 eV (17% of the gap), and the largest 1.9 eV. Counting unstable charges too, 27 of 424 states fell by over 0.1 eV. This record's values include no such further random structures.", "At a charge of +1 and 0, the stage with random starts replaced the search's earlier state, for a gain of under 0.5 eV. That earlier state may not have gone on to any larger supercell or hybrid, where it could be the lower. ", "To scale any error here, 0.1 eV is 5.4% of this crystal's gap in HSE06. The tests and other runs of ours that the methods' notes cite mostly used earlier builds of the programs."], "on r²SCAN": ["Aligned by the mean electrostatic potential, HSE06's valence-band top lies 0.20 eV below r²SCAN's, and its conduction-band bottom 0.19 eV above r²SCAN's, whose gap is 1.45 eV with the supercell's settings. Unless it is said below, a deep level stays put while those edges move, so its depth changes by that edge's shift.", "With r²SCAN, VASP also relaxed the states that are stable or nearly so in a larger supercell, of 96 atoms whose images lie 13.9 Å apart, and corrected them likewise. That changed their energies by +0.18 eV at +1, +0.05 eV at 0 and +0.01 eV at −1. In that cell they and the perfect crystal were last relaxed with four k-points in place of one, which by itself changed their energies by up to 0.05 eV. The results include those changes, while the structures and the relaxation that follows a capture are the first cell's. Any other charge takes the change of the nearest one that was repeated. Counting from the valence-band top, the first cell alone gave (+1/−1) at 1.04 eV. A still larger cell might move the formation energy by up to as much again, either way.", "The level (+1/−1) takes more than one electron at once (negative U), and there the charge 0 lies 0.27 eV higher.", "At a charge of −1, it has 2 Al at 2.30 Å and 2 Ga at 2.61 Å. At a charge of +1, it has 1 Al at 2.20 Å and 1 As at 2.29 Å, and one As atom has moved 0.9 Å away from it.", "These energies put the crystal 4 meV per atom above its competing phases of other formulas, which is within the functional's error, so it is taken as level with them, which narrows the chemical potentials' range or fixes them. From its element at 0 K, whatever else that would form, it costs 1.96 eV less.", "At a charge of 0 the defect can capture an electron from the conduction-band bottom, which frees 1.16 eV. The atoms then move, by 15.0 amu^½ Å in mass-weighted distance, and give 1.19 eV to phonons, which is more than that, so it gives off no light. Of that relaxation, 0.02 eV is the correction for the cell's size, mostly for the ions' polarisation beyond it. The motion and its forces are only those within the cell. Any error in HSE06's gap passes into these energies. So this capture's relaxation probably includes a step from one well to another, which one pair of parabolas doesn't describe, and no phonon energy, Huang–Rhys factor, barrier or width is given. This capture is at the level (0/−1), 0.68 eV above the valence-band top and 1.16 eV below the conduction-band bottom. That isn't among the levels above, since the state at a charge of 0 misses being stable by 0.27 eV where it comes nearest. In that state, with one unpaired electron and 54% of the atoms' spin on one As, it has 2 Al at 2.17 to 2.61 Å, and one As atom has moved 1.3 Å away from it. In our tests of an earlier version of this method in GaN, emission peaks were 0.15 to 0.9 eV too low, or 4 to 26% of its gap.", "Cl₂ is taken as no richer than at 1000 K and 1 bar, and all else is at 0 K.", "The chemical potentials rest on energies at 0 K in r²SCAN, by our DFT code, of the elements, the host and any competing phases, each relaxed within its symmetry and searched for lower magnetic states in small cells. Those phases were picked from lists of known and predicted crystals by earlier calculations and learned potentials' estimates, so one may have been missed. Unmeasured cells that seem to be only the host with a little of the guest weren't counted."], "on HSE06": ["Our DFT code then relaxed the perfect cell and three of the defect's structures in HSE06, on the same lattice. The perfect cell's atoms hardly moved. The valence-band top and the gap of 1.85 eV are HSE06's by our DFT code for the crystal's own cell, whose atoms were relaxed likewise, but on a k-mesh and with its symmetry kept. That hardly changed the gap.", "At each structure's end our DFT code searched for a lower electronic state, with the net spin free. The atoms were held in that search, so it can miss a state that is lower only once they have moved. For the states that count it found none more than 0.03 eV lower.", "With r²SCAN, VASP also relaxed the states that are stable or nearly so in a larger supercell, of 96 atoms whose images lie 13.9 Å apart, and corrected them likewise. That changed their energies by +0.18 eV at +1, +0.05 eV at 0 and +0.01 eV at −1. In that cell they and the perfect crystal were last relaxed with four k-points in place of one, which by itself changed their energies by up to 0.05 eV. HSE06 wasn't run in that cell, and its energies at those charges are given the same changes. Any other charge takes the change of the nearest one that was repeated.", "As the Fermi level rises through the gap, the defect's charge goes from +1 to −1. (+1/−1) lies 0.96 eV above the valence-band top and 0.88 eV below the conduction-band bottom. It takes more than one electron at once (negative U), and there the charge 0 lies 0.27 eV higher.", "Counting from the valence-band top, the study from r²SCAN's energies, in the same gap, has (+1/−1) at 0.95 eV.", "At a charge of −1, it has 2 Al at 2.30 Å and 2 Ga at 2.61 Å. At a charge of +1, it has 1 Al at 2.20 Å and 1 As at 2.27 Å, and one As atom has moved 0.9 Å away from it.", "The defect's own relaxation in HSE06 gained 0.01 eV at +1, 0.01 eV at 0 and 0.00 eV at −1.", "The following capture's numbers are only for information, and aren't settled, since one of its two states isn't counted as stable. At a charge of 0 the defect can capture an electron from the conduction-band bottom, which frees 1.15 eV. The atoms then move, by 15.0 amu^½ Å in mass-weighted distance, and give 1.18 eV to phonons, which is more than that, so it gives off no light. Of that relaxation, 0.03 eV is the correction for the cell's size, mostly for the ions' polarisation beyond it. The motion and its forces are only those within the cell. Any error in HSE06's gap passes into these energies. So this capture's relaxation probably includes a step from one well to another, which one pair of parabolas doesn't describe, and no phonon energy, Huang–Rhys factor, barrier or width is given. This capture is at the level (0/−1), 0.69 eV above the valence-band top and 1.15 eV below the conduction-band bottom. That isn't among the levels above, since the state at a charge of 0 misses being stable by 0.27 eV where it comes nearest. In that state, with one unpaired electron and 48% of the atoms' spin on one As, it has 2 Al at 2.16 to 2.61 Å, and one As atom has moved 1.3 Å away from it."], "on DD-RSH-CAM": ["Our DFT code then relaxed the perfect cell and three of the defect's structures in DD-RSH-CAM, on the same lattice. The perfect cell's atoms moved by up to 0.01 Å, which gained 0.01 eV, and the defect's structures were given the same moves beforehand. The valence-band top and the gap of 2.01 eV are DD-RSH-CAM's by our DFT code for the crystal's own cell, whose atoms were relaxed likewise, but on a k-mesh and with its symmetry kept. That narrowed the gap by 0.01 eV. DD-RSH-CAM's share of exact exchange falls from 100% at short range to 10% at long range, which is the inverse of the crystal's electronic permittivity, and is half way between at 0.4 Å.", "At each structure's end our DFT code searched for a lower electronic state, with the net spin free. The atoms were held in that search, so it can miss a state that is lower only once they have moved. For the states that count it found none more than 0.03 eV lower.", "With r²SCAN, VASP also relaxed the states that are stable or nearly so in a larger supercell, of 96 atoms whose images lie 13.9 Å apart, and corrected them likewise. That changed their energies by +0.18 eV at +1, +0.05 eV at 0 and +0.01 eV at −1. In that cell they and the perfect crystal were last relaxed with four k-points in place of one, which by itself changed their energies by up to 0.05 eV. DD-RSH-CAM wasn't run in that cell, and its energies at those charges are given the same changes. Any other charge takes the change of the nearest one that was repeated.", "As the Fermi level rises through the gap, the defect's charge goes from +1 to −1. (+1/−1) lies 1.00 eV above the valence-band top and 1.01 eV below the conduction-band bottom. It takes more than one electron at once (negative U), and there the charge 0 lies 0.30 eV higher.", "Counting from the valence-band top, the study from r²SCAN's energies, in HSE06's gap of 1.8 eV, has (+1/−1) at 0.95 eV. That puts (+1/−1) 0.90 eV below HSE06's conduction-band bottom.", "At a charge of −1, it has 2 Al at 2.30 Å and 2 Ga at 2.61 Å. At a charge of +1, it has 1 Al at 2.20 Å and 1 As at 2.27 Å, and one As atom has moved 0.9 Å away from it.", "The defect's own relaxation in DD-RSH-CAM gained 0.01 eV at +1, 0.02 eV at 0 and 0.01 eV at −1.", "The following capture's numbers are only for information, and aren't settled, since one of its two states isn't counted as stable. At a charge of 0 the defect can capture an electron from the conduction-band bottom, which frees 1.31 eV. The atoms then move, by 15.1 amu^½ Å in mass-weighted distance, and give 1.20 eV to phonons, so the emission peaks at 0.11 eV. Of that relaxation, 0.03 eV is the correction for the cell's size, mostly for the ions' polarisation beyond it. The motion and its forces are only those within the cell. Any error in DD-RSH-CAM's gap passes into these energies. So this capture's relaxation probably includes a step from one well to another, which one pair of parabolas doesn't describe, and no phonon energy, Huang–Rhys factor, barrier or width is given. This capture is at the level (0/−1), 0.70 eV above the valence-band top and 1.31 eV below the conduction-band bottom. That isn't among the levels above, since the state at a charge of 0 misses being stable by 0.30 eV where it comes nearest. In that state, with one unpaired electron and 48% of the atoms' spin on one As, it has 2 Al at 2.16 to 2.61 Å, and one As atom has moved 1.3 Å away from it."]}, "run_times": ["HSE06 single point, with a search for lower states, in our DFT code, 2 runs (48 to 49 atoms): 192 to 212 s each on 8 vCPUs (AMD EPYC).", "HSE06 relaxation, with a search for lower states, in our DFT code, 5 runs (48 to 49 atoms): 198 to 568 s each on 8 vCPUs (AMD EPYC, Intel Xeon).", "HSE06 band edges of the host in our DFT code, 2 runs (4 atoms): 8 to 16 s each on 16 vCPUs (Intel Xeon).", "HSE06 relaxation of the host's own cell in our DFT code (4 atoms): 9 s on 8 vCPUs (AMD EPYC).", "DD-RSH-CAM single point, with a search for lower states, in our DFT code, 2 runs (48 to 49 atoms): 155 to 738 s each on 8 vCPUs (AMD EPYC, Intel Xeon).", "DD-RSH-CAM relaxation, with a search for lower states, in our DFT code, 5 runs (48 to 49 atoms): 225 to 469 s each on 8 vCPUs (AMD EPYC, Intel Xeon).", "DD-RSH-CAM band edges of the host in our DFT code, 2 runs (4 atoms): 8 to 19 s each on 16 vCPUs (AMD EPYC, Intel Xeon).", "DD-RSH-CAM relaxation of the host's own cell in our DFT code (4 atoms): 11 s on 8 vCPUs (AMD EPYC).", "HSE06 single point of a reference in our DFT code (2 atoms): 5 s on 8 vCPUs (AMD EPYC).", "r²SCAN single point, with a search for lower states, in our DFT code, 3 runs (48 to 49 atoms): 27 to 155 s each on 8 vCPUs (AMD EPYC, Intel Xeon).", "r²SCAN single point of a reference in our DFT code (2 atoms): 3 s on 8 vCPUs (AMD EPYC)."]}